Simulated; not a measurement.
{"formula": "Zn5Se4S", "space_group": "P3m1", "property": "large polarons", "method": {"name": "r²SCAN, by Fröhlich's model and Feynman's solution of it, from the band masses, the Born charges and the vibrations at Γ", "program": "dft", "known_error": "In our tests on six simple semiconductors and halides, the electrons' coupling lay within 20% of the value that follows from measurements in five (listed by Devreese, arXiv:cond-mat/0004497) and was half of it in CuCl (whose measured phonon we took from memory), and holes, edges of d or f bands and compounds of Pb, Bi or Po weren't tested."}, "notes": ["Spin–orbit coupling is left out. Where an edge is made of the levels of Se, other than s levels, it can change that carrier's mass severalfold, and the other values change with the mass.", "Masses are in electron masses, at the polar phonons' energy from each band edge, and α is the Fröhlich coupling. The model leaves out short-range forces, which can trap a carrier whatever its α.", "The remaining notes are on the crystal's structure and ground state.", "The gap in r²SCAN is typically 20 to 30% too narrow, by our tests."], "structure": {"cell": {"a": 3.962, "c": 32.532}, "sites": [["Zn", "1a", 0, 0, 0], ["Zn", "1a", 0, 0, 0.1954], ["Zn", "1a", 0, 0, 0.3905], ["Zn", "1a", 0, 0, 0.5936], ["Zn", "1a", 0, 0, 0.7967], ["Zn", "1b", "1/3", "2/3", 0.0934], ["Zn", "1b", "1/3", "2/3", 0.2888], ["Zn", "1b", "1/3", "2/3", 0.4921], ["Zn", "1b", "1/3", "2/3", 0.6952], ["Zn", "1b", "1/3", "2/3", 0.8982], ["Se", "1a", 0, 0, 0.1197], ["Se", "1a", 0, 0, 0.3151], ["Se", "1a", 0, 0, 0.5182], ["Se", "1a", 0, 0, 0.7213], ["Se", "1a", 0, 0, 0.9243], ["Se", "1b", "1/3", "2/3", 0.4166], ["Se", "1b", "1/3", "2/3", 0.6197], ["Se", "1b", "1/3", "2/3", 0.8228], ["S", "1b", "1/3", "2/3", 0.0215], ["S", "1b", "1/3", "2/3", 0.2169]], "relaxed_in": "r²SCAN", "starting_structure": "a calculated one from the Alexandria database"}, "values": {"electron_frohlich_coupling": 0.424, "electron_polaron_binding_meV": 14, "electron_polaron_mass_m_e": 0.16, "hole_frohlich_coupling": 1.19, "hole_polaron_binding_meV": 40, "hole_polaron_mass_m_e": 1.5, "mean_longitudinal_polar_phonon_meV": 33}, "ground_state": {"method": "r²SCAN", "program": "dft", "energy_above_hull_meV_per_atom": 12, "magnetic_order": "none"}, "notes_on_the_results": {"notes": ["ε∞ is 6.12 and ε₀ is 9.16, and 1/ε∞ − 1/ε₀, as a mean over directions, is 0.0541. The longitudinal polar modes that screen most lie between 28 and 40 meV.", "Electrons, at Γ: the conductivity mass is 0.15, and α uses ⟨√m⟩² = 0.15. Summed over the polar modes, α is 0.42, and with a mean phonon of 33 meV the length √(ħ/2mω) is 28.0 Å. The polaron is bound by 14.0 meV, and its mass is 0.16.", "Holes, at Γ: the conductivity mass is 1.1, and α uses ⟨√m⟩² = 1.1, over 2 bands. Summed over the polar modes, α is 1.19, and with a mean phonon of 33 meV the length √(ħ/2mω) is 10.1 Å. The polaron is bound by 39.7 meV, and its mass is 1.5. With the band's anisotropy, the coupling adds to the polaron's mass, to first order, as α = 1.61 would in a round band. By direction and band, the masses run from about 0.15 to 18 or more, so one mass stands for them only roughly.", "Each band within 0.12 eV of an edge is calculated out to 0.4 Å⁻¹ from it, and interpolated smoothly between the calculated directions. The conductivity mass is from the carriers' mean squared speed in those bands, by Boltzmann's weights. Their kT is set to two fifths of the phonons' energy, so that a parabolic band's current would be carried at that energy.", "For the coupling and the range of masses, a band is taken as a parabola in each direction, which understates α and the polaron's mass where it flattens further out. Where it doesn't reach the phonons' energy, the parabola is fitted where it comes nearest to that, and is rough. In the coupling, a split-off band counts by its Boltzmann factor at 300 K, or is left out if it's over 0.04 eV away and flat in some direction. A polaron's mass is the conductivity mass times the factor that Feynman's whole solution gives for the ellipsoid that best fits its band."]}, "run_times": {"this_property": ["r²SCAN DFPT Γ-point phonons, permittivity and Born charges with their ground state (20 atoms, 49 k-points, 162-point k-mesh for the density and further k-points of its own for the field's response): 5.0 min on 16 vCPUs (Intel Xeon).", "r²SCAN single point with band energies (20 atoms, 36 k-points, bands at 56 k-points): 39 s on 16 vCPUs (Intel Xeon).", "r²SCAN single point with band energies (20 atoms, 36 k-points, bands at 169 k-points): 4.3 min on 4 vCPUs (Intel Xeon).", "Together these used 1.8 vCPU-hours."]}}